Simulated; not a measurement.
{"formula": "Ra4CeMn3O12", "space_group": "R-3m", "property": "altermagnetism and spin splitting", "method": {"name": "r²SCAN+U (U = 1 eV on Ce and 1.7 eV on Mn)", "program": "dft", "known_error": "Its classing of a given order agreed with a second analysis for all 137 antiferromagnets in our tests, so it is as sure as the calculated order and structure."}, "notes": ["These values belong to the calculated collinear order, which may well not be the real one, and another order would have others.", "In the calculated order, spins are opposed in all of the Mn1–Mn2 pairs at 2.52 Å. An element's sites are numbered as they come in the structure. The real crystal's pattern can be another.", "The values leave out spin–orbit coupling.", "The remaining notes are on the crystal's structure and ground state.", "Nearly all the compounds of Ra from which the hull is built are copies of like elements' compounds, so a missing competing phase is likelier than usual.", "In our tests on oxides, the gap in r²SCAN with a U missed measured ones by 0.5 eV on average, and was about as often too wide as too narrow.", "r²SCAN+U can choose the wrong magnetic order, or give one to a crystal that really has none."], "values": {"is_altermagnet": false, "largest_spin_moment_within_a_sphere_μB": 2.59}, "structure": {"cell": {"a": 5.926, "c": 28.844}, "sites": [["Ra", "6c", 0, 0, 0.131], ["Ra", "6c", 0, 0, 0.2837], ["Ce", "3a", 0, 0, 0], ["Mn", "3b", 0, 0, 0.5], ["Mn", "6c", 0, 0, 0.4128], ["O", "18h", 0.1427, 0.8573, 0.4577], ["O", "18h", 0.1552, 0.8448, 0.6225]], "relaxed_in": "r²SCAN+U (U = 1 eV on Ce and 1.7 eV on Mn)", "starting_structure": "a guess, made by putting other elements into another crystal's structure, with its cell estimated from like compounds, by learned potentials and a fit to DFT's volumes"}, "ground_state": {"method": "r²SCAN+U", "program": "dft", "energy_above_hull_meV_per_atom": 0, "magnetic_order": "antiferromagnetic"}, "notes_on_the_results": {"notes": ["It isn't an altermagnet, since a translation takes one spin's atoms to the other's, which makes the two spins' bands the same at every k-point. None of the orders that were searched is one."]}}